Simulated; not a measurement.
{"formula": "BaGeSi3O9", "space_group": "P-6c2", "property": "orbital make-up of the electronic states", "method": {"name": "r²SCAN, with Löwdin's projections of the states", "program": "our DFT code", "known_error": "In our tests on 61 crystals, our DFT code and VASP agreed within 0.05 eV on a centre and 1 point on a share nine times in ten, but another choice of orbitals often changes a share by 10 to 60% of itself, and typically moves a centre by 0.1 eV, or by 0.3 for an early metal's d and 0.7 for a metal's p."}, "notes": ["Our DFT code projects the states on free atoms' orbitals, made orthogonal by Löwdin's method, and our own script averages over energy, so counts and shares are approximate.", "A shell's centre is the mean energy of the middle 80% of its filled states, over all its element's atoms, and its marks are the means around their 10% and 90% points. Its count includes its share of the bonds, so a formally empty shell has one too.", "What a shell has below the lowest energy that is counted, as in the 2s bands of N, O and F, is left out, so its count can be short.", "Energies are from the valence-band top, and states are counted down to −12 eV, or −17 for Ba 5p and Ge 4s. A shell may have gaps between its marks, so its centre is a mean and needn't be a level. Weight in a distant band can pull a mark far out, and the centre too.", "The shares of the highest filled and the lowest empty state are means over any states that are degenerate with them. Those within 0.3 eV can differ, since a flatter band nearby can outweigh that state.", "The empty d shell of Ba is projected on for the shares, and not for the counts.", "The d shell of Ba is wide enough to take in part of the neighbours' states, so its weight in the filled states can be too high.", "These states are calculated without spin–orbit coupling, which would split Ba 5p.", "The remaining notes are on the crystal's structure and ground state.", "The gap in r²SCAN is typically 20 to 30% too narrow, by our tests."], "caution": "Some of these results are doubtful; see the notes after them.", "values": {"filled_shells": {"Ba 5p": {"electrons_per_atom": 5.9, "centre_eV": -10.42, "lower_mark_eV": -10.6, "upper_mark_eV": -9.6}, "Ge 4s": {"electrons_per_atom": 0.6, "centre_eV": -8.43, "lower_mark_eV": -9.4, "upper_mark_eV": -6.0}, "Ge 4p": {"electrons_per_atom": 1.0, "centre_eV": -5.25, "lower_mark_eV": -7.2, "upper_mark_eV": -3.2}, "Si 3p": {"electrons_per_atom": 0.9, "centre_eV": -4.7, "lower_mark_eV": -7.2, "upper_mark_eV": -2.1}, "O 2p": {"electrons_per_atom": 5.2, "centre_eV": -2.88, "lower_mark_eV": -6.7, "upper_mark_eV": -0.7}}, "shares_within_0.3_eV_of_the_valence_band_top_percent": {"O 2p": 98, "Ba 5d": 1, "the rest": 1}, "shares_within_0.3_eV_of_the_conduction_band_bottom_percent": {"Ba 5d": 29, "Ge 4s": 12, "O 2p": 5, "Si 3p": 3, "the rest": 52}, "shares_of_the_highest_filled_state_percent": {"O 2p": 99, "the rest": 1}, "shares_of_the_lowest_empty_state_percent": {"Ba 5d": 24, "Ge 4s": 11, "O 2p": 3, "Si 3p": 2, "the rest": 59}}, "structure": {"cell": {"a": 6.599, "c": 9.572}, "sites": [["Ba", "2a", 0, 0, 0], ["Ge", "2c", "1/3", "2/3", 0], ["Si", "6k", 0.4529, 0.039, 0.25], ["O", "6k", 0.4075, 0.2635, 0.25], ["O", "12l", 0.1013, 0.4281, 0.1097]], "relaxed_in": "r²SCAN", "starting_structure": "a calculated one from the Materials Cloud three-dimensional crystals database, as copied in the data set Massive Atomic Diversity"}, "ground_state": {"method": "r²SCAN", "program": "our DFT code", "energy_above_hull_meV_per_atom": 0, "magnetic_order": "none"}, "notes_on_the_results": {"notes": ["The highest energy at which Ba 5p holds most of the states is −10.31 eV, and the next band begins 0.65 eV above that.", "The rest of the states lies in shells that aren't named, such as most elements' outer s, or in no orbital, as between the atoms. At the conduction-band bottom it is so large that the named shells are a poor description. Most metals' empty p shells aren't projected on, so their neighbours' counts and shares take in part of that weight."]}, "run_times": {"this_property": ["Our DFT code, r²SCAN single point with density of states, 2 runs (28 atoms, 75 k-points, 600-point k-mesh for the density of states): 26 to 38 s each on 16 vCPUs (AMD EPYC).", "Of these, the runs added for the analysis of the shells used 10 vCPU-minutes.", "Of these, the runs added for the analysis of the band edges used 6.9 vCPU-minutes."]}}